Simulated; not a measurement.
{"film": "amorphous Ga–Zn oxide (Ga:Zn = 1:5)", "defect": "one added H", "method": "Plane-wave PAW DFT in VASP 6.6.1, with the potentials In_d, Ga_d_GW, Zn, O and H, at 450 eV, in a periodic amorphous cell of about 72 metal atoms, made self-consistent at the one k-point (¼, ¼, ¼). Each run begins with a rough one in PBEsol, which in a charged cell gives a BRMIX warning, as it starts from neutral atoms. Every run is a single point at a structure that r²SCAN relaxed in our DFT code, in a cell that a learned potential had quenched. A defect's structure is a minimum from a search about one site. It needn't be the lowest there, nor its charge the stable one. The cell has one defect for about 100 O, and a uniform background cancels any charge. Its O are matched to the perfect film's by the least movement, which also names any vacant site, and a distance from the defect is from the nearest of that site and its H. r²SCAN and LAK are meta-GGAs, and HSE06 is a screened hybrid. A quadrupole coupling, as NMR sees it, is C_Q = eQV_zz/h, where V_zz is the largest principal value in size of the electric field gradient at the nucleus, with the atoms at rest and no spin. η is that tensor's asymmetry, from 0 to 1, and near 1 the sign of C_Q means little. Q is 2.85783 for ²H, −25.58 for ¹⁷O, 772 for ¹¹⁵In, 107 for ⁷¹Ga and 122 for ⁶⁷Zn, in mb (Pyykkö, Mol. Phys. 116, 1328, 2018), the last good to 8%. The cores are frozen, so their polarisation is left out. The atoms described are any H, any hydroxyl's O, the nearest metal to any H on metal and, where electrons are trapped, the nearby metal or pair of metals whose spheres gain most s electrons in r²SCAN. Beside an H, those must also match the metals that hold the electrons in our DFT code. If that leaves no O or no metal, the most changed one is added, which is that within 4 Å whose 1s level the defect moves most, up or down. In, Ga and Zn count as bonded to O within 2.65, 2.35 and 2.5 Å, and to H within 2.45, 2.2 and 2.25, and H to O within 1.3.", "film's_making": "The film is modelled by 7 cubic, periodic and stoichiometric cells of 150 atoms, with no surface and no hydrogen of their own. A learned potential cooled each from a melt, at 30 K/ps from 1,900 to 700 K, at no pressure. Most compositions were cooled more slowly, but those like this one then tend to crystallise. 1 more of this film's cells was dropped for beginning to crystallise. r²SCAN relaxed the cells to zero pressure, though a cube keeps a shear stress of about 1 GPa, and aged them: it put a vacancy (neutral, and +2) or a proton at each O, or a hydride beside each metal atom, relaxed, undid that and relaxed again, and kept any form that was over 0.04 eV lower with no O–O or metal–metal bond. A wider search can still find lower ones. A sputtered or ALD film isn't made so, and its structure may differ.", "known_errors": "Against PySCF's r²SCAN with all electrons in 11 small molecules, the gradients at In, Ga and Zn were on average 10 to 12% too small with the usual potentials, and 2 to 4% with semicore ones, which free the next s and p shells. With either they were about 4% too small at O, and 3% too large at H. In four cells of amorphous InGaZnO₄, semicore potentials raised In's by 10%, Ga's by 9% and Zn's by 4%. No value here is corrected for that. In five defects' cells with the usual potentials, a cutoff of 600 eV or four k-points moved an element's in r²SCAN by under 1% on average. No larger cell was tried, and no second code has repeated a film.", "lab_check": "Against seven measured couplings of Zn, Ga and O in crystalline oxides and hydroxides, r²SCAN's median miss was 20%, which misses our bar of 15%, LAK's 20% and HSE06's 18%. r²SCAN's were 20 to 26% too small at three Ga, 43% at the one Zn, and up to 17% too large at three O. With semicore potentials, which we tried afterwards, its median miss was 18%. We found none at In or H, or in a film.", "series": "Quadrupole couplings: added H atoms in amorphous Ga–Zn oxide (Ga:Zn = 1:5)", "cell": {"name": "cell 2, site 83", "atoms_with_no_defect": "Ga12 Zn60 O78", "side_Å": 12.43, "film's_density_g/cm³": 5.27}, "charge": "−1", "hydrogen_is": "a hydroxyl", "atoms_within_4_Å_of_the_defect_or_described_below,_by_their_numbers_in_this_cell,_xyz_in_Å": "H 150: 0.00 0.00 0.00; O 117: -0.01 -0.77 0.61; O 106: -0.72 1.24 -1.53; Zn 58: -0.89 -2.33 -0.19; Zn 53: -1.68 -0.70 1.80; Zn 32: 1.54 -1.12 1.91; O 96: 2.33 0.89 -1.29; Zn 41: 0.93 2.06 -1.92; O 89: -1.40 2.35 1.24; Zn 25: -0.93 -0.13 -2.90; O 136: -2.09 -1.42 -1.72; O 83: 2.35 0.64 1.94; O 101: 0.80 -1.30 -2.72; Ga 3: 3.13 1.08 0.35; O 133: -3.31 -0.24 0.91; O 90: -1.55 -2.70 1.69; Ga 0: 2.40 -0.44 -2.60; O 93: -1.38 0.39 3.39; Zn 13: -3.16 1.78 0.67; Zn 64: -2.09 2.50 -1.91; Zn 50: -3.64 -0.50 -1.01; Zn 45: -0.47 3.78 0.31; Ga 9: -1.06 2.22 3.04", "about_this_form": ["A wider search in r²SCAN has since found a lower form at this site and charge.", "In r²SCAN this form's highest filled level lies over the conduction edge or within 0.3 eV of it, so in a larger cell the band may take its electrons.", "Its H is bonded as at charge +1, and metals nearby trap the two further electrons. Except in Ga-rich films with no In, such forms nearly always lie over their site's form at +1 in HSE06, even with the Fermi level at the conduction edge."], "nuclei": [{"nucleus": "²H of atom 150", "is": "a hydroxyl's H", "neighbours_(and_how_many_O_each_metal_has)": "nearest O at 0.980 and 2.10 Å; its O has Zn at 1.97 Å (4 O), Zn at 2.05 Å (4 O), Zn at 2.06 Å (4 O)", "C_Q_MHz": {"r²SCAN": 0.254, "LAK": 0.254, "HSE06": 0.255}, "η": {"r²SCAN": 0.02, "LAK": 0.02, "HSE06": 0.02}}, {"nucleus": "¹⁷O of atom 117", "is": "a hydroxyl's O", "neighbours_(and_how_many_O_each_metal_has)": "Zn at 1.97 Å (4 O), Zn at 2.05 Å (4 O), Zn at 2.06 Å (4 O); H at 0.980 Å", "from_the_defect_Å": 0.98, "in_the_perfect_film": "Zn at 1.95 Å (4 O), Zn at 1.97 Å (4 O), Zn at 1.97 Å (4 O), Zn at 2.00 Å (4 O)", "moved_from_there_Å": 0.4, "in_the_perfect_film_in_r²SCAN": {"C_Q_MHz": -1.8, "η": 0.94}, "C_Q_MHz": {"r²SCAN": -5.58, "LAK": -5.74, "HSE06": -5.63}, "η": {"r²SCAN": 0.28, "LAK": 0.23, "HSE06": 0.29}}, {"nucleus": "⁶⁷Zn of atom 25", "is": "a metal with a share of the trapped electrons", "neighbours": "O at 1.95, 2.09 and 2.10 Å; nearest metal Zn at 2.46 Å", "from_the_defect_Å": 3.05, "in_the_perfect_film": "O at 1.90, 1.98, 2.00 and 2.01 Å; nearest metal Zn at 3.05 Å", "moved_from_there_Å": 1.66, "s_electrons_gained_in_r²SCAN": 0.11, "in_the_perfect_film_in_r²SCAN": {"C_Q_MHz": -12.5, "η": 0.33}, "C_Q_MHz": {"r²SCAN": -15.4, "LAK": -16.2, "HSE06": -17.4}, "η": {"r²SCAN": 0.81, "LAK": 0.81, "HSE06": 0.77}}], "other_atoms_within_4_Å": {"columns": "the atom (and its neighbours), its distance from the defect in Å, C_Q in MHz in the perfect film in r²SCAN, the same here in r²SCAN, LAK and HSE06, and η here in r²SCAN", "rows": ["O 106 (Zn3) 2.10 4.31 1.92 1.76 2.17 0.68", "Zn 58 (4 O) 2.50 21.8 -31.4 -31.5 -32.5 0.90", "Zn 53 (4 O) 2.57 -21.3 22.0 22.5 22.5 0.17", "Zn 32 (4 O) 2.69 9.6 13.8 13.9 14.2 0.51", "O 96 (Ga2Zn) 2.81 5.34 5.47 5.06 5.70 0.61", "Zn 41 (4 O) 2.96 26.9 27.6 27.9 28.0 0.35", "O 89 (GaZn2) 3.00 4.85 4.74 4.42 4.92 0.44", "O 136 (GaZn3, was GaZn2) 3.06 4.15 -2.64 -2.51 -2.83 0.26", "O 83 (GaZn2) 3.11 4.93 4.88 4.55 5.03 0.69", "O 101 (GaZn2) 3.12 4.55 3.92 3.65 4.15 0.76", "Ga 3 (4 O) 3.33 -13.5 13.5 13.4 14.1 0.89", "O 133 (Zn4) 3.45 2.11 2.08 1.97 2.12 0.70", "O 90 (Zn4) 3.55 1.58 2.77 2.58 2.87 0.21", "Ga 0 (4 O) 3.57 -12.2 -12.0 -12.1 -12.8 0.20", "O 93 (GaZn3) 3.68 -2.90 -2.74 -2.61 -2.86 0.38", "Zn 13 (4 O) 3.69 -20.7 -20.6 -21.0 -21.6 0.54", "Zn 64 (4 O) 3.78 -18.6 -18.3 -18.6 -19.3 0.55", "Zn 50 (4 O) 3.81 -13.8 -9.6 -9.8 -10.0 0.85", "Zn 45 (4 O) 3.82 28.8 29.5 30.0 29.9 0.34", "Ga 9 (4 O) 3.91 -10.9 10.4 10.4 10.8 0.79"]}, "run_times": ["r²SCAN ground state, with core levels and field gradients, in VASP, 2 runs (150 to 151 atoms): 507 to 541 s each on 16 vCPUs (AMD EPYC).", "LAK ground state, with core levels and field gradients, in VASP (151 atoms): 296 s on 16 vCPUs (AMD EPYC).", "HSE06 ground state, with core levels and field gradients, in VASP (151 atoms): 2,930 s on 16 vCPUs (AMD EPYC)."]}